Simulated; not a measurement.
{"formula": "CuIn0.5Ga0.5Se2", "space_group": "I-42d", "property": "random alloy", "of": {"alloy": "CuIn1-xGaxSe2", "x": 0.5}, "method": {"name": "r²SCAN on a special quasirandom cell of 96 atoms, at 0 K and without the entropy of mixing; the gap is HSE06's without spin–orbit coupling, self-consistent on one k-point, plus what a dense mesh adds in the end members, and with degenerate band edges averaged", "program": "The DFT code, and icet 4.0 for the arrangement", "known_error": "In our tests on 14 alloys of tetrahedral semiconductors, the gap (with spin–orbit coupling, where that was calculated) was on average 0.2 eV narrower than the measured one (mostly at low temperature); outside the nitrides the bowing was on average 0.1 eV off, and usually too small; and six alloys' interaction parameters lay on average 0.03 eV from those fitted to phase diagrams, usually above."}, "notes": ["The gap with spin–orbit coupling is HSE06's, less the 0.04 eV that the coupling takes from the end members' gaps in r²SCAN, in proportion.", "The distances are means over each shared site's 4 nearest atoms."], "structure": {"cell": {"a": 5.702, "c": 11.4}, "sites": [["Cu", "4a", 0, 0, 0], [{"In": 0.5, "Ga": 0.5}, "4b", 0, 0, 0.5], ["Se", "8d", 0.2332, 0.25, 0.125]], "relaxed_in": "r²SCAN", "starting_structure": "one between the relaxed CuInSe2 and CuGaSe2, both begun in the structure of CuInSe2, which is a measured one from the Crystallography Open Database"}, "values": {"band_gap_eV": 1.02, "band_gap_with_spin_orbit_eV": 0.98, "gap_type": "direct", "valence_top_at": "Γ", "conduction_bottom_at": "Γ", "bowing_at_this_x_eV": 0.12, "end_members_gaps_in_this_structure_eV": {"CuInSe2": 0.75, "CuGaSe2": 1.35}, "mixing_energy_meV_per_atom": 5.2, "interaction_parameter_eV_per_shared_site": 0.083, "formation_energy_eV_per_atom": -0.562, "density_g_per_cm3": 5.62, "volume_Å3_per_atom": 23.16, "volume_above_vegards_law_percent": 0.0, "mean_nearest_neighbour_distances_Å": {"In–Se": 2.61, "Ga–Se": 2.45}}, "ground_state": {"method": "r²SCAN", "program": "dft", "energy_above_hull_meV_per_atom": 5}, "notes_on_the_results": {"notes": ["The structure is the supercell's average, in CuInSe2's symmetry, and the atoms lie up to 0.17 Å from its sites. A learned potential took the relaxation's first steps, and DFT finished it.", "The formation energy is relative to fcc Cu, α-Ga, tetragonal In and trigonal Se.", "Another structure of this formula, one from the Materials Project in space group I-4, lies 1 meV per atom below the crystal, which counts as a tie, and has nearly the same volume."]}, "run_times": {"this_property": ["r²SCAN single point, 10 runs (8 atoms): from 11 s (96 k-points) to 2.1 min (200 k-points, spin-polarised, light settings) on 4 vCPUs (Intel Xeon), summing to 4.9 min.", "r²SCAN relaxation, 2 runs (8 atoms, 4 steps): 45 s (200 k-points) and 45 s (5×5×5 k-mesh) on 4 vCPUs (Intel Xeon).", "r²SCAN relaxation (96 atoms, 2×2×2 k-mesh, 4 steps): 14 min on 16 vCPUs (AMD EPYC).", "r²SCAN single point with band energies, 6 runs (8 atoms): from 7 s (12 k-points, bands at 1 k-point) to 34 s (245 k-points, bands at 105 k-points) on 4 vCPUs, summing to 1.8 min.", "r²SCAN single point with band energies, 2 runs: 39 s (8 atoms, 245 k-points, bands at 336 k-points) and 85 s (96 atoms, 1 k-point, bands at 1 k-point) on 16 vCPUs.", "The learned potential PET-MAD, relaxations of the shaken end members, with the choice of their supercell (96 atoms): 31 s on 4 vCPUs (Intel Xeon).", "HSE06 single point with band energies, 4 runs (8 atoms, bands at 1 k-point): from 34 s (12 k-points) to 93 s (5×5×5 k-mesh) on 16 vCPUs, summing to 3.9 min.", "icet and the learned potential PET-MAD, search for a special quasirandom structure, and its relaxation to start DFT from (96 atoms): 29 s on 4 vCPUs (Intel Xeon).", "r²SCAN+SOC single point with band energies, 2 runs (8 atoms, 12 k-points, bands at 1 k-point): 42 to 52 s each on 4 vCPUs (Intel Xeon).", "HSE06 single point with unfolded bands (96 atoms, 1 k-point, bands at 1 k-point): 16 min on 32 vCPUs (AMD EPYC).", "Together these used 15 vCPU-hours.", "Its runs, timed or not, include those on its pure end members."]}}